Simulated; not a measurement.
{"formula": "La4S2Br3", "space_group": "P-3m1", "property": "plasma frequency and Fermi velocity", "method": {"name": "r²SCAN+rVV10", "program": "The DFT code and BoltzTraP2 26.3.1", "known_error": "In our tests on 28 metals, its plasma frequencies missed the measured ones by 13% in the median and were mostly too high, most of all in the magnets Fe and FeSn, at 1.7 and 2.6 times the measured."}, "notes": ["BoltzTraP2 interpolated the bands from 14112 irreducible k-points. The sums over the Fermi surface are at 300 K, without spin–orbit coupling. The plasma frequency is Drude's, unscreened. All electrons are taken to have one mean free path λ, which isn't calculated. Correlations that make electrons heavier are left out."], "caution": "Some of these results are doubtful; see the notes after them.", "values": {"plasma_frequency_eV": 3.09, "rms_fermi_velocity_1e5_m_per_s": 4.44, "resistivity_times_mean_free_path_1e-16_ohm_m2": 25.7, "lowest_plasma_frequency_eV": 0.16, "highest_plasma_frequency_eV": 3.78, "resistivity_times_mean_free_path_along_best_axis_1e-16_ohm_m2": 17.2, "resistivity_times_mean_free_path_along_worst_axis_1e-16_ohm_m2": null}, "structure": {"cell": {"a": 4.182, "c": 17.093}, "sites": [["La", "2c", 0, 0, 0.3005], ["La", "2d", "1/3", "2/3", 0.1196], ["S", "2d", "1/3", "2/3", 0.7897], ["Br", "1a", 0, 0, 0], ["Br", "2d", "1/3", "2/3", 0.4113]], "relaxed_in": "r²SCAN+rVV10", "starting_structure": "a calculated one from the Alexandria database"}, "ground_state": {"method": "r²SCAN+rVV10", "program": "dft", "energy_above_hull_meV_per_atom": 18, "magnetic_order": "none"}, "notes_on_the_results": {"notes": ["The plasma frequency is 3.78 eV in the ab plane and 0.16 along c, with a root mean square of 3.09. On their own k-mesh, these sums have 0.53 states per eV and atom at the Fermi level.", "The resistivity times λ is 17.2 × 10⁻¹⁶ Ω m² in the ab plane and 7100 along c, with a harmonic mean of 25.7. A product of over 999 isn't given as a value, since it is only rough, and the k-mesh's noise can make it far too low.", "A plasma frequency under 0.2 eV may be mostly the k-mesh's noise."]}, "run_times": {"this_property": ["r²SCAN+rVV10 single point with band energies, 21 runs (9 atoms, 225 k-points): from 9 s (bands at 101 k-points) to 87 s (bands at 2,016 k-points) on 16 vCPUs, summing to 16 min.", "BoltzTraP2, band interpolation and Boltzmann transport, 5 runs (9 atoms, 6 bands): from 3 s (42 irreducible k-points) to 16 s (1,693 irreducible k-points) on 4 vCPUs (Intel Xeon), summing to 42 s.", "BoltzTraP2, band interpolation and Boltzmann transport, 2 runs (9 atoms, 6 bands): 77 s (4,196 irreducible k-points) and 15 min (14,112 irreducible k-points) on 32 vCPUs.", "Together these used 13 vCPU-hours."]}}